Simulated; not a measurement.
{"formula": "TiTaSi2Sb2", "space_group": "P4mm", "property": "plasma frequency and Fermi velocity", "method": {"name": "r²SCAN", "program": "The DFT code and BoltzTraP2 26.3.1", "known_error": "In our tests on 28 metals, its plasma frequencies missed the measured ones by 13% in the median and were mostly too high, most of all in the magnets Fe and FeSn, at 1.7 and 2.6 times the measured."}, "notes": ["BoltzTraP2 interpolated the bands from 192 irreducible k-points. The sums over the Fermi surface are at 300 K, without spin–orbit coupling. The plasma frequency is Drude's, unscreened. All electrons are taken to have one mean free path λ, which isn't calculated. Correlations that make electrons heavier are left out."], "structure": {"cell": {"a": 3.63, "c": 8.2}, "sites": [["Ti", "1a", 0, 0, 0], ["Ta", "1b", 0.5, 0.5, 0.4784], ["Si", "2c", 0.5, 0, 0.2382], ["Sb", "1a", 0, 0, 0.6297], ["Sb", "1b", 0.5, 0.5, 0.8626]], "relaxed_in": "r²SCAN", "starting_structure": "a calculated one from the Open Quantum Materials Database"}, "values": {"plasma_frequency_eV": 3.09, "rms_fermi_velocity_1e5_m_per_s": 4.78, "resistivity_times_mean_free_path_1e-16_ohm_m2": 25.6, "lowest_plasma_frequency_eV": 1.95, "highest_plasma_frequency_eV": 3.52, "resistivity_times_mean_free_path_along_best_axis_1e-16_ohm_m2": 20.1, "resistivity_times_mean_free_path_along_worst_axis_1e-16_ohm_m2": 55.8}, "ground_state": {"method": "r²SCAN", "program": "dft", "energy_above_hull_meV_per_atom": 46, "magnetic_order": "none"}, "notes_on_the_results": {"notes": ["The plasma frequency is 3.52 eV in the ab plane and 1.95 along c, with a root mean square of 3.09. On their own k-mesh, these sums have 0.29 states per eV and atom at the Fermi level.", "The resistivity times λ is 20.1 × 10⁻¹⁶ Ω m² in the ab plane and 55.8 along c, with a harmonic mean of 25.6."]}, "run_times": {"this_property": ["r²SCAN single point with band energies, 3 runs (6 atoms, 384 k-points): from 11 s (bands at 75 k-points) to 19 s (bands at 320 k-points) on 4 vCPUs (AMD EPYC), summing to 43 s.", "BoltzTraP2, band interpolation and Boltzmann transport, 2 runs (6 atoms, 4 bands): 3 s (75 irreducible k-points) and 4 s (192 irreducible k-points) on 4 vCPUs (AMD EPYC).", "Together these used 3.3 vCPU-minutes."]}}